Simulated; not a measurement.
{"film": "amorphous In–Ga–Zn oxide (In:Ga:Zn = 10:1:1)", "defect": "an oxygen vacancy", "method": "Plane-wave PAW DFT in VASP 6.6.1, with the potentials In_d, Ga_d_GW, Zn, O and H, at 450 eV, in a periodic amorphous cell of about 72 metal atoms, made self-consistent at the one k-point (¼, ¼, ¼). Each run begins with a rough one in PBEsol, which in a charged cell gives a BRMIX warning, as it starts from neutral atoms. Every run is a single point at a structure that r²SCAN relaxed in our DFT code, in a cell that a learned potential had quenched. A defect's structure is a minimum from a search about one site. It needn't be the lowest there, nor its charge the stable one. The cell has one defect for about 100 O, and a uniform background cancels any charge. Its O are matched to the perfect film's by the least movement, which also names any vacant site, and a distance from the defect is from the nearest of that site and its H. r²SCAN and LAK are meta-GGAs, and HSE06 is a screened hybrid. A hyperfine coupling, as ESR or ENDOR sees it, is between the cell's one unpaired electron and a nucleus, with the atoms at rest, scalar relativity and no spin–orbit coupling. It has an isotropic (Fermi contact) part and a dipolar one, and its principal values include both. The core's polarisation is included for O, and left out for the metals. The nuclear g-factors are 5.586 for ¹H, −0.758 for ¹⁷O, 1.231 for ¹¹⁵In, 1.344 for ⁶⁹Ga and 0.350 for ⁶⁷Zn, from PySCF's table. An atom's spin is that within its own sphere, so the atoms' spins add up to less than one, and H's small sphere holds only about 37% of a neutral H atom's. The spread is the share of the atoms over which the spin lies, by the participation ratio of their spins' sizes. The pattern's standard deviation is that in field of all the ESR lines together, resolved splittings included, from the couplings of all the cell's In, Ga and H, taken as those isotopes, over all directions, at a g of 2 and in a much greater field. It isn't one line's width, and where one nucleus gives most of it, ESR may see separate lines. In, Ga and Zn count as bonded to O within 2.65, 2.35 and 2.5 Å, and to H within 2.45, 2.2 and 2.25, and H to O within 1.3.", "film's_making": "The film is modelled by 7 cubic, periodic and stoichiometric cells of 177 atoms, with no surface and no hydrogen of their own. A learned potential cooled each from a melt, at 30 K/ps from 1,900 to 700 K, at no pressure. Most compositions were cooled more slowly, but those like this one then tend to crystallise. 1 more of this film's cells was dropped for beginning to crystallise. r²SCAN relaxed the cells to zero pressure, though a cube keeps a shear stress of about 1 GPa, and aged them: it put a vacancy (neutral, and +2) or a proton at each O, or a hydride beside each metal atom, relaxed, undid that and relaxed again, and kept any form that was over 0.04 eV lower with no O–O or metal–metal bond. A wider search can still find lower ones. A sputtered or ALD film isn't made so, and its structure may differ.", "known_errors": "Such a form is almost never the stable one, and many sites have none. Of about 2,100, 99% lay over the mean of the two neighbouring charges in HSE06, and a neutral H atom by 1.7 to 3.2 eV. In eight small radicals in r²SCAN, each element's largest principal values were on average within 3% of those of PySCF with all electrons. In another, whose spin lies in a p orbital of O, r²SCAN's isotropic part there was 50% too large, and HSE06's 4%. At a Zn with spin in its d shell, the core's term that is left out can exceed the isotropic coupling. In six defects' cells in r²SCAN, four k-points moved the largest isotropic coupling by at most 3%, though in three the gap closed, so a larger cell, which wasn't tried, might not hold the electron so. LAK's and HSE06's values are at r²SCAN's structure, and would differ at their own. No second code has repeated a film.", "lab_check": "Against the largest principal values at ten nuclei, of interstitial Zn in ZnSe, H in CaF₂, muonium in MgO and the radicals ZnH, GaO and InO, HSE06's median miss was 5%, with eight within 30%, which passes our bars of 15% and three quarters. r²SCAN's was 5%, and LAK's 6%. But the only Ga and In among them, in GaO and InO, were 46 and 68% too small in HSE06, 30 and 44% in r²SCAN, and 10 and 12% in LAK. We found no measured coupling of a vacancy, or in a film.", "series": "Hyperfine couplings: oxygen vacancies in amorphous In–Ga–Zn oxide (In:Ga:Zn = 10:1:1)", "cell": {"name": "cell 1, site 141", "atoms_with_no_defect": "In60 Ga6 Zn6 O105", "side_Å": 13.34, "film's_density_g/cm³": 6.57}, "charge": "+1", "metals_about_the_vacant_site_in_the_perfect_film": "In4", "atoms_within_4_Å_of_the_defect_or_described_below,_by_their_numbers_in_this_cell,_xyz_in_Å": "the vacant site: 0.00 0.00 0.00; In 12: -0.11 -1.74 -1.31; In 39: 1.57 1.27 -0.84; In 24: 0.99 -0.99 1.84; In 30: -1.79 1.05 1.10; O 73: 1.40 -2.24 0.08; O 97: 2.51 0.09 0.86; O 119: -0.62 0.21 2.65; O 140: -0.15 2.06 -1.83; O 166: -2.76 1.00 -0.80; O 80: -0.78 2.92 0.86; O 144: 2.50 -0.26 -1.92; O 101: -1.73 -0.90 -2.50; O 100: -2.90 -0.87 1.24; In 33: -3.08 -1.23 -0.85; O 116: -1.71 -2.94 -0.65; O 132: -0.32 -2.64 2.29; In 38: -1.86 1.23 -2.85; O 126: 2.42 2.77 0.32; In 20: 3.39 -1.47 -0.50; O 134: 0.72 -2.60 -2.93; In 5: 2.02 -4.15 0.80", "about_this_form": ["In r²SCAN this form's highest filled level lies over the conduction edge or within 0.6 eV of it, so in a larger cell the band may take its electrons."], "electrons": "one more than O²⁻, OH⁻, H⁻ and H₂ need", "spin's_spread": {"r²SCAN": 0.113, "LAK": 0.095, "HSE06": 0.088}, "atom_with_the_most_spin_in_its_sphere": {"r²SCAN": "In 12", "LAK": "In 12", "HSE06": "In 12"}, "nuclei,_which_are_any_H_and_the_atoms_with_the_most_spin_or_contact_density": [{"nucleus": "¹¹⁵In of atom 12", "neighbours": "O at 2.01, 2.11, 2.11 and 2.19 Å; nearest metal In at 3.05 Å", "from_the_defect_Å": 2.18, "in_the_perfect_film": "O at 2.00, 2.09, 2.11, 2.15 and 2.24 Å; nearest metal In at 3.05 Å", "moved_from_there_Å": 0.09, "spin_in_s,_p_and_d": {"r²SCAN": "0.048 0.041 0.007", "LAK": "0.051 0.047 0.006", "HSE06": "0.057 0.042 0.007"}, "isotropic_coupling_MHz": {"r²SCAN": 1465, "LAK": 1476, "HSE06": 1599}, "principal_values_MHz": {"r²SCAN": [1419, 1422, 1555], "LAK": [1423, 1426, 1579], "HSE06": [1550, 1552, 1697]}}, {"nucleus": "¹⁷O of atom 73", "neighbours_(and_how_many_O_each_metal_has)": "In at 2.11 Å (4 O), In at 2.14 Å (6 O), In at 2.20 Å (5 O), In at 2.21 Å (6 O)", "from_the_defect_Å": 2.64, "in_the_perfect_film": "In at 2.09 Å (6 O), In at 2.11 Å (5 O), In at 2.18 Å (6 O), In at 2.26 Å (6 O)", "moved_from_there_Å": 0.12, "spin_in_s,_p_and_d": {"r²SCAN": "0.007 0.038 0.000", "LAK": "0.007 0.043 0.000", "HSE06": "0.008 0.038 0.000"}, "isotropic_coupling_MHz": {"r²SCAN": -62.3, "LAK": -64.6, "HSE06": -70.1}, "principal_values_MHz": {"r²SCAN": [-54.6, -54.9, -77.3], "LAK": [-56.5, -56.7, -80.6], "HSE06": [-61.7, -62.3, -86.3]}}, {"nucleus": "¹⁷O of atom 101", "neighbours_(and_how_many_O_each_metal_has)": "In at 2.15 Å (5 O), In at 2.16 Å (6 O), In at 2.19 Å (4 O), In at 2.34 Å (6 O)", "from_the_defect_Å": 3.18, "in_the_perfect_film": "In at 2.15 Å (5 O), In at 2.18 Å (6 O), In at 2.24 Å (5 O), In at 2.29 Å (6 O)", "moved_from_there_Å": 0.03, "spin_in_s,_p_and_d": {"r²SCAN": "0.005 0.037 0.000", "LAK": "0.005 0.042 0.000", "HSE06": "0.006 0.037 0.000"}, "isotropic_coupling_MHz": {"r²SCAN": -44.8, "LAK": -45.7, "HSE06": -49.4}, "principal_values_MHz": {"r²SCAN": [-37.2, -37.6, -59.7], "LAK": [-38.0, -38.3, -60.9], "HSE06": [-41.4, -41.8, -64.9]}}, {"nucleus": "¹¹⁵In of atom 39", "neighbours": "O at 2.08, 2.09, 2.14, 2.26 and 2.28 Å; nearest metal In at 3.20 Å", "from_the_defect_Å": 2.19, "in_the_perfect_film": "O at 2.07, 2.07, 2.10, 2.15 and 2.28 Å; nearest metal In at 3.15 Å", "moved_from_there_Å": 0.23, "spin_in_s,_p_and_d": {"r²SCAN": "0.014 0.013 0.005", "LAK": "0.012 0.013 0.005", "HSE06": "0.016 0.014 0.005"}, "isotropic_coupling_MHz": {"r²SCAN": 422, "LAK": 354, "HSE06": 449}, "principal_values_MHz": {"r²SCAN": [404, 405, 457], "LAK": [334, 335, 394], "HSE06": [429, 430, 488]}}, {"nucleus": "¹¹⁵In of atom 30", "neighbours": "O at 2.10, 2.11, 2.13, 2.15 and 2.22 Å; nearest metal In at 3.18 Å", "from_the_defect_Å": 2.35, "in_the_perfect_film": "O at 2.15, 2.16, 2.17, 2.18, 2.21 and 2.22 Å; nearest metal In at 3.20 Å", "moved_from_there_Å": 0.15, "spin_in_s,_p_and_d": {"r²SCAN": "0.008 0.005 0.004", "LAK": "0.007 0.004 0.005", "HSE06": "0.010 0.006 0.004"}, "isotropic_coupling_MHz": {"r²SCAN": 256, "LAK": 191, "HSE06": 268}, "principal_values_MHz": {"r²SCAN": [247, 247, 274], "LAK": [180, 181, 211], "HSE06": [257, 257, 288]}}, {"nucleus": "¹¹⁵In of atom 5", "neighbours": "O at 2.08, 2.14, 2.17, 2.21, 2.27 and 2.31 Å; nearest metal In at 3.21 Å", "from_the_defect_Å": 4.69, "in_the_perfect_film": "O at 2.08, 2.09, 2.17, 2.22, 2.23 and 2.36 Å; nearest metal In at 3.22 Å", "moved_from_there_Å": 0.06, "spin_in_s,_p_and_d": {"r²SCAN": "0.006 0.002 0.001", "LAK": "0.005 0.003 0.001", "HSE06": "0.006 0.003 0.001"}, "isotropic_coupling_MHz": {"r²SCAN": 170, "LAK": 145, "HSE06": 169}, "principal_values_MHz": {"r²SCAN": [167, 167, 176], "LAK": [141, 142, 151], "HSE06": [165, 165, 175]}}], "ESR_pattern's_standard_deviation_mT": {"whole": {"r²SCAN": 162.5, "LAK": 159.2, "HSE06": 175.9}, "without_the_nucleus_that_adds_most": {"r²SCAN": 61.4, "LAK": 48.6, "HSE06": 62.9}}, "run_times": ["r²SCAN single point with spin, and hyperfine couplings, in VASP (176 atoms): 2,589 s on 16 vCPUs (AMD EPYC).", "LAK single point with spin, and hyperfine couplings, in VASP (176 atoms): 2,508 s on 16 vCPUs (Intel Xeon).", "HSE06 single point with spin, and hyperfine couplings, in VASP (176 atoms): 3,920 s on 32 vCPUs (Intel Xeon)."]}